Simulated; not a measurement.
{"formula": "BaRhAgSb2", "space_group": "P4/nmm", "property": "band gap", "method": {"name": "HSE06, without phonons or spin–orbit coupling, but for the values that name the coupling", "program": "dft", "known_error": "In our tests HSE06 closed several narrow gaps, of up to 0.3 eV, and an optical one of 0.75 eV. A zero can also be false where the real crystal has a lower symmetry."}, "values": {"band_gap_eV": 0.0, "band_gap_with_spin_orbit_eV": 0.0}, "structure": {"origin_choice": 2, "cell": {"a": 4.751, "c": 10.886}, "sites": [["Ba", "2c", 0.25, 0.25, 0.2513], ["Rh", "2c", 0.25, 0.25, 0.6077], ["Ag", "2a", 0.75, 0.25, 0], ["Sb", "2b", 0.75, 0.25, 0.5], ["Sb", "2c", 0.25, 0.25, 0.8503]], "relaxed_in": "r²SCAN+rVV10", "starting_structure": "a calculated one from the Open Quantum Materials Database"}, "ground_state": {"method": "r²SCAN+rVV10", "program": "dft", "energy_above_hull_meV_per_atom": 23, "band_gap_eV": 0.0, "band_gap_with_spin_orbit_eV": 0.0, "magnetic_order": "none"}, "notes_on_the_results": {"notes": ["When HSE06 is made self-consistent with spin–orbit coupling, there is still no gap."]}, "run_times": {"this_property": ["HSE06 single point with band energies (10 atoms, 64 k-points, bands at 7 k-points): 30 s on 16 vCPUs (AMD EPYC).", "r²SCAN+SOC single point with band energies (10 atoms, 100 k-points, with a search for the band edges over many further k-points): 20 s on 16 vCPUs (AMD EPYC).", "HSE06+SOC single point with band energies (10 atoms, 64 k-points, bands at 2 k-points): 2.6 min on 32 vCPUs (AMD EPYC).", "r²SCAN single point, 2 runs (10 atoms): 8 s (75 k-points) and 14 s (384 k-points) on 4 vCPUs (AMD EPYC).", "r²SCAN single point with band energies (10 atoms, 192 k-points, bands at 101 k-points): 10 s on 16 vCPUs (AMD EPYC).", "Together these used 1.7 vCPU-hours."]}}